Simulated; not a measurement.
{"formula": "Fe4Pd15Bi", "space_group": "P4/mmm", "property": "magnetic ground state among collinear orders", "method": {"name": "r²SCAN", "program": "dft", "known_error": "On metals of V to Ni other than oxides and halides in our tests, it told rightly whether a magnet has a net moment or is an antiferromagnet in 82 of 96, made strong magnets' net moments 14% too large on average, and gave moments to 13 of 22 that have no magnetic order. Its competing phases and elements may have used any of our builds. Put on one zero, their energies agreed within 0.13 meV per atom in nine of ten, but about one magnetic run in fifty ended in another state."}, "notes": ["The moments are spins alone, and a site's is that within a sphere whose radius is about 0.4 of its atom's shortest bond.", "A label such as Fe1 counts that element's sites, in the structure's order.", "The values with spin–orbit coupling rest on a further run, with no atom moved and the spins started along c. All the others leave it out.", "Moments that are too large can reverse the polarisation's sign, as they do in iron.", "r²SCAN puts the magnetic metals Cr, Fe and Co too low in energy beside many of their compounds, so one that has been made can seem unstable, most of all where that element is among its competing phases.", "In our tests r²SCAN made most magnetic metals' net moments too large, a few by over half. A weak moment can be several times too large, and even a large one may not be real."], "caution": "Some of these results are doubtful; see the notes after them.", "structure": {"cell": {"a": 3.92, "c": 19.468}, "sites": [["Fe", "2g", 0, 0, 0.2091], ["Fe", "2g", 0, 0, 0.4027], ["Pd", "1c", 0.5, 0.5, 0], ["Pd", "2e", 0, 0.5, 0.5], ["Pd", "2h", 0.5, 0.5, 0.2084], ["Pd", "2h", 0.5, 0.5, 0.403], ["Pd", "4i", 0, 0.5, 0.1119], ["Pd", "4i", 0, 0.5, 0.3059], ["Bi", "1a", 0, 0, 0]], "relaxed_in": "r²SCAN", "starting_structure": "a calculated one from the Alexandria database"}, "values": {"magnetic_order": "ferromagnetic", "kind_of_order_is_decided_in_this_method": false, "net_moment_μB_per_formula_unit": 18.04, "magnetisation_T": 0.7, "site_moments_μB": {"Fe1": 3.62, "Fe2": 3.57, "Pd1": 0.08, "Pd2": 0.35, "Pd3": 0.3, "Pd4": 0.36, "Pd5": 0.21, "Pd6": 0.35}, "spin_polarisation_at_fermi_level_percent": -51, "with_spin_orbit": {"sizes_of_spin_moments_μB": {"Fe": 3.59, "Pd": {"from": 0.08, "to": 0.36}}, "net_spin_moment_μB_per_formula_unit": 18.06}, "without_it_on_the_same_k_points": {"sizes_of_spin_moments_μB": {"Fe": 3.59, "Pd": {"from": 0.08, "to": 0.36}}, "net_spin_moment_μB_per_formula_unit": 18.08}, "list_of_orders": [{"order": "spins opposed in none of the Fe1–Fe2 pairs at 3.77 Å, none of the Fe2–Fe2 pairs at 3.79 Å and all of the Fe1–Fe1 pairs at 8.14 Å", "energy_meV_per_magnetic_atom": -1.8}, {"order": "parallel spins", "energy_meV_per_magnetic_atom": 0}, {"order": "spins opposed in half of the Fe1–Fe2 pairs at 3.77 Å, none of the Fe2–Fe2 pairs at 3.79 Å and all of the Fe1–Fe1 pairs at 8.14 Å", "energy_meV_per_magnetic_atom": 27}, {"order": "spins opposed in all of the Fe1–Fe2 pairs at 3.77 Å, all of the Fe2–Fe2 pairs at 3.79 Å and none of the Fe1–Fe1 pairs at 8.14 Å", "energy_meV_per_magnetic_atom": 48}]}, "ground_state": {"method": "r²SCAN", "program": "dft", "energy_above_hull_meV_per_atom": 12}, "notes_on_the_results": {"notes": ["By their coarse meshes of k-points, the list's energies can be several meV off.", "The polarisation is averaged over about 0.1 eV, and is negative since it favours the minority spin.", "The magnetic order is undecided, since the lowest states are too close to rank with confidence. One of them has opposed spins and no net moment, and the values are for another.", "This is the lowest state found from 29 collinear starts. The list's distances and energies, per Fe, are from rougher runs with fewer k-points, on the structure relaxed from parallel spins. With the full k-points, and relaxed only where that promised a gain, the best other state lies 1.3 meV per Fe higher. The list leaves out further states, from +35 up."]}}